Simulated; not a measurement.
{"conductor": "NiSi (MnP type)", "space_group": "Pnma", "boundary": "(101) twin boundary", "disorientation_deg": 85, "guest": "S in place of Si", "series": ["The resistance that guests add to the (101) twin boundary of NiSi (MnP type)", "The resistance that S adds to conductors' grain boundaries"], "method": "Landauer transmission at zero bias between two semi-infinite perfect crystals, from plane-wave PAW DFT in our DFT code, in r²SCAN, PBEsol and LAK (the meta-GGA of Lebeda, Aschebrock and Kümmel), all on one structure. The junction's potential comes from a slab of 212 atoms, with about 15 Å or more of each crystal, k-points that span 38 Å or more, a Gaussian smearing of 0.1 eV and no search for lower electronic states. Each crystal's potential comes from a bulk run of its own. The plane waves fade out smoothly around 480 eV in r²SCAN, 360 eV in PBEsol and 570 eV in LAK. The conductance per area, G, is averaged over the electrons' energies at 300 K, with the atoms at rest, and is summed over 602 inequivalent k-points in r²SCAN, which the program refined. With G₁ and G₂ the perfect crystals' ballistic conductances, the specific resistance is 1/G − (1/G₁ + 1/G₂)/2, a formula that takes the arriving electrons' directions to be randomised. 1 fΩ m² is 10⁻¹⁵ Ω m². Those sizes and methods are of the cell with 1.98 guests per nm². The clean boundary has the same cutoffs, in its own repeat.", "structure_found_by": "The clean boundary is flat, ordered and at 0 K. 978 trials on interatomic potentials, ranked by the learned potential PET-MAD, proposed its forms, at the crystal's own composition. r²SCAN relaxed the best in a periodic bicrystal, whose boundaries are about 13 Å apart, and this is the lowest that ended soundly, or the simplest that ties with it. It was then set between two perfect crystals at r²SCAN's lattice, which were held at the offset of that bicrystal's grains, and r²SCAN relaxed the 20 Å between them again, in a slab with about 7 Å or more of each. At 0.99 guests per nm², a learned potential proposed the guest's sites, r²SCAN relaxed 9 of them, and the lowest sound one was taken. Each denser cell starts from that site in a smaller repeat, with no new search, so it needn't be the lowest form at its coverage, and whether it would form wasn't calculated. Every cell was relaxed as a bicrystal with guests at one of its two boundaries, whose grains could part and slide, and then between perfect crystals as the clean one was. The guests are an ordered array, and not a random one. The dilute guest had no moment over 0.1 μB, so no cell has spin.", "tests": "On 15 ordered grain boundaries in 11 conductors, 25 Å of each crystal in the slab changed the resistance by at most 0.5%. Relaxing a region about 10 Å thicker around each of those boundaries changed its resistance by at most 2%. As a second code, SIESTA with TBtrans repeated 200 of our smaller ordered boundaries in PBEsol, on the same structures and by the same formula. Of those, 95 had a guest, and 183 were drawn at random. It gave no result on 2 more. Our DFT code's whole resistance differed from SIESTA's by a median 1.3%, and by at most 20%. In seven null tests, in which the guest was the host's own atom in a shaken supercell, the resistance came within 1.5% of the clean boundary's, and our margin for a real change is twice that. Without the refined run, what the guests add in the main method moved by a median 0.2% of the clean boundary's resistance, and by at most 3%, in 51 cells of 19 cases. A null test at copper's coherent twin was then 3.6% off, so without that run the margin is 7% at a boundary that reflects under a tenth.", "lab_check": "We found no usable measurement of what a known amount of an impurity adds to a boundary's resistance. On elemental metals' clean boundaries this method missed its lab check, as in earlier studies, since real polycrystals resisted up to several times as much.", "doubts": ["Some of these results are doubtful; see the notes after them."], "the_dilute_site": {"about": "In r²SCAN, PBEsol and RPBE, on r²SCAN's structures, scaled to each method's lattice, at a fixed length and at 0 K. A negative energy favours the boundary over the guest's lowest such site in the bulk. In 20 tests, twice the area moved such an energy by about 0.04 eV on average (3 to 6% of the mean size), and by 0.2 eV at most. The lab check above isn't of these energies.", "sort": "in place of Si", "distance_from_the_boundary's_plane_A": 2.49, "segregation_energy_eV": {"r²SCAN": -0.32, "PBEsol": -0.3, "RPBE": -0.25}}, "by_coverage": [{"guests_per_nm2": 0.99, "guests'_spacing_along_their_rows_and_between_those_A": [10.1, 10.0], "doubts": ["Some of these results are doubtful; see the notes after them."], "results": {"r²SCAN": {"specific_resistance_fOhm_m2": 1.6, "conductance_per_fOhm_m2": 0.3126, "perfect_crystal's_ballistic_conductance_per_fOhm_m2": 0.624, "percent_of_channels_reflected": 49.9, "program's_estimate_of_the_k_sum's_error_in_the_conductance_percent": 0.9}, "PBEsol": {"specific_resistance_fOhm_m2": 1.53, "conductance_per_fOhm_m2": 0.3218, "perfect_crystal's_ballistic_conductance_per_fOhm_m2": 0.632, "percent_of_channels_reflected": 49.1, "program's_estimate_of_the_k_sum's_error_in_the_conductance_percent": 0.9}, "LAK": {"specific_resistance_fOhm_m2": 1.67, "conductance_per_fOhm_m2": 0.3039, "perfect_crystal's_ballistic_conductance_per_fOhm_m2": 0.618, "percent_of_channels_reflected": 50.8, "program's_estimate_of_the_k_sum's_error_in_the_conductance_percent": 0.8}}, "clean_boundary's_specific_resistance_fOhm_m2": {"r²SCAN": 1.67, "PBEsol": 1.61, "LAK": 1.75}, "added_resistance_fOhm_m2": {"r²SCAN": -0.08, "PBEsol": -0.08, "LAK": -0.08}, "added_as_percent_of_the_clean": {"r²SCAN": -5, "PBEsol": -5, "LAK": -5}, "agreement": "All 3 methods with a value have it lower the resistance, by 5%.", "in_r²SCAN": {"guest's_neighbours_within_1.25_times_its_shortest_bonds_A": {"Ni": [2.17, 2.28, 2.3, 2.31, 2.33, 2.33], "Si": [2.74, 2.76]}, "widening_over_the_clean_boundary_A": 0.03, "grains'_slide_from_the_start_A": 0.02, "largest_change_in_a_distance_under_3.5_A_from_the_start_A": 0.03, "guest's_Bader_charge_e": -0.66}, "notes_on_the_results": {"doubts": ["In r²SCAN and PBEsol and LAK this cell or the clean one lacks the second, refined self-consistent run, so their difference is less sure."]}}, {"guests_per_nm2": 1.98, "guests'_spacing_along_their_rows_and_between_those_A": [6.7, 7.6], "doubts": ["Some of these results are doubtful; see the notes after them."], "results": {"r²SCAN": {"specific_resistance_fOhm_m2": 1.52, "conductance_per_fOhm_m2": 0.3206, "perfect_crystal's_ballistic_conductance_per_fOhm_m2": 0.625, "percent_of_channels_reflected": 48.7, "program's_estimate_of_the_k_sum's_error_in_the_conductance_percent": 0.7}, "PBEsol": {"specific_resistance_fOhm_m2": 1.44, "conductance_per_fOhm_m2": 0.3309, "perfect_crystal's_ballistic_conductance_per_fOhm_m2": 0.633, "percent_of_channels_reflected": 47.7, "program's_estimate_of_the_k_sum's_error_in_the_conductance_percent": 0.6}, "LAK": {"specific_resistance_fOhm_m2": 1.6, "conductance_per_fOhm_m2": 0.3107, "perfect_crystal's_ballistic_conductance_per_fOhm_m2": 0.619, "percent_of_channels_reflected": 49.8, "program's_estimate_of_the_k_sum's_error_in_the_conductance_percent": 0.7}}, "clean_boundary's_specific_resistance_fOhm_m2": {"r²SCAN": 1.67, "PBEsol": 1.61, "LAK": 1.75}, "added_resistance_fOhm_m2": {"r²SCAN": -0.16, "PBEsol": -0.17, "LAK": -0.15}, "added_as_percent_of_the_clean": {"r²SCAN": -9, "PBEsol": -10, "LAK": -9}, "agreement": "All 3 methods with a value have it lower the resistance, by 9% to 10%.", "in_r²SCAN": {"guest's_neighbours_within_1.25_times_its_shortest_bonds_A": {"Ni": [2.16, 2.26, 2.29, 2.29, 2.34, 2.34], "Si": [2.73, 2.73]}, "widening_over_the_clean_boundary_A": 0.05, "grains'_slide_from_the_start_A": 0.05, "largest_change_in_a_distance_under_3.5_A_from_the_start_A": 0.34, "guest's_Bader_charge_e": -0.67}, "notes_on_the_results": {"doubts": ["In r²SCAN and PBEsol and LAK this cell or the clean one lacks the second, refined self-consistent run, so their difference is less sure."]}}], "the_boundary": {"about": "In r²SCAN, for the clean boundary in the periodic bicrystal. A bond joins unlike atoms within 2.94 Å. An atom is disturbed if its neighbours lie, as a root mean square, over a tenth of the shortest bond from their places in either grain.", "lattice_constants_A": [5.111, 3.345, 5.569], "energy_J_m2": 0.573, "excess_volume_A3_per_A2": 0.15, "repeat's_area_A2": 50.6, "the_boundary's_plane_is": "a glide plane", "disturbed_atoms_per_nm2": 39.6, "net_bonds_missing_per_nm2": 7.9, "shortest_distances_A": {"bicrystal": {"Ni–Ni": 2.54, "Ni–Si": 2.23, "Si–Si": 2.62}, "bulk": {"Ni–Ni": 2.64, "Ni–Si": 2.26, "Si–Si": 2.65}}}, "structure_at_1.98_guests_per_nm2": {"guest's_place_among_the_atoms_between_counted_from_0": 31, "repeat_in_the_plane_A": [[6.6893, 0.0, 0.0], [0.0, 7.5588, 0.0]], "lower_crystal": {"fills_the_heights_below_A": 3.57, "vectors_A": [[3.3447, 0.0, 0.0], [0.0, 7.5588, 0.0], [0.0, -3.4559, 3.7655]], "atoms_A": [["Ni", 5.851, 4.363, 5.52], ["Ni", 7.524, 0.637, 5.462], ["Ni", 7.524, -0.59, 7.805], ["Ni", 5.851, 3.137, 7.863], ["Si", 5.851, 1.287, 3.884], ["Si", 7.524, 2.847, 6.303], ["Si", 7.524, 2.486, 9.441], ["Si", 5.851, 0.927, 7.022]]}, "atoms_between_A": [["Si", 5.852, 1.288, 3.886], ["Si", 2.508, 1.289, 3.88], ["Ni", 0.837, 2.866, 4.045], ["Ni", 4.178, 2.866, 4.045], ["Ni", 5.852, 6.596, 4.096], ["Ni", 2.507, 6.595, 4.101], ["Ni", 0.84, 0.64, 5.473], ["Ni", 4.177, 0.64, 5.473], ["Ni", 5.853, 4.364, 5.508], ["Ni", 2.508, 4.368, 5.534], ["Si", 0.84, 5.945, 5.669], ["Si", 4.176, 5.944, 5.669], ["Si", 0.837, 2.853, 6.307], ["Si", 4.18, 2.853, 6.308], ["Si", 5.854, 0.941, 7.031], ["Si", 2.508, 0.926, 7.035], ["Si", 5.854, 5.391, 7.595], ["Si", 2.509, 5.388, 7.695], ["Ni", 4.19, 6.975, 7.805], ["Ni", 0.828, 6.975, 7.807], ["Ni", 5.854, 3.133, 7.873], ["Ni", 2.509, 3.137, 7.876], ["Ni", 4.231, 4.79, 9.198], ["Ni", 0.787, 4.791, 9.199], ["Ni", 2.51, 0.973, 9.297], ["Ni", 5.855, 0.901, 9.305], ["Si", 4.2, 2.497, 9.466], ["Si", 0.819, 2.498, 9.467], ["Si", 4.137, 7.039, 10.058], ["Si", 0.884, 7.04, 10.062], ["Si", 2.51, 5.09, 10.728], ["S", 5.854, 5.071, 10.864], ["Ni", 0.822, 3.597, 11.446], ["Ni", 4.2, 3.598, 11.446], ["Si", 5.856, 1.952, 11.524], ["Si", 2.511, 2.043, 11.557], ["Ni", 5.852, 7.21, 11.607], ["Ni", 2.515, 7.261, 11.628], ["Ni", 2.504, 4.983, 12.991], ["Ni", 5.864, 5.001, 13.027], ["Si", 0.859, 6.78, 13.167], ["Si", 4.163, 6.769, 13.171], ["Si", 4.187, 2.934, 13.574], ["Si", 0.842, 2.959, 13.581], ["Ni", 5.869, 1.177, 13.703], ["Ni", 2.504, 1.206, 13.712], ["Ni", 5.853, 3.493, 15.078], ["Ni", 2.521, 3.485, 15.081], ["Si", 2.515, 5.795, 15.171], ["Si", 5.858, 5.808, 15.197], ["Ni", 4.182, 7.399, 15.276], ["Ni", 0.846, 7.396, 15.277], ["Si", 5.86, 1.335, 15.955], ["Si", 2.515, 1.334, 15.967], ["Si", 0.841, 3.231, 16.627], ["Si", 4.19, 3.23, 16.633], ["Si", 4.185, 6.301, 17.242], ["Si", 0.846, 6.302, 17.243], ["Ni", 2.515, 4.736, 17.4], ["Ni", 5.861, 4.741, 17.402], ["Ni", 0.841, 1.026, 17.523], ["Ni", 4.19, 1.025, 17.524], ["Ni", 2.516, 6.953, 18.834], ["Ni", 5.861, 6.951, 18.835], ["Ni", 0.843, 3.233, 18.901], ["Ni", 4.189, 3.233, 18.903], ["Si", 2.516, 1.653, 19.068], ["Si", 5.861, 1.652, 19.07], ["Si", 2.516, 4.745, 19.664], ["Si", 5.862, 4.746, 19.665], ["Si", 0.845, 6.674, 20.394], ["Si", 4.188, 6.674, 20.394], ["Si", 0.844, 2.207, 21.035], ["Si", 4.19, 2.206, 21.036], ["Ni", 5.862, 0.625, 21.191], ["Ni", 2.517, 0.626, 21.19], ["Ni", 0.844, 4.462, 21.235], ["Ni", 4.19, 4.462, 21.235], ["Ni", 5.862, 2.859, 22.61], ["Ni", 2.518, 2.859, 22.609], ["Ni", 0.845, 6.686, 22.661], ["Ni", 4.19, 6.686, 22.661], ["Si", 5.862, 5.111, 22.822], ["Si", 2.518, 5.111, 22.822]], "upper_crystal": {"fills_the_heights_above_A": 23.137, "vectors_A": [[-3.3447, 0.0, 0.0], [0.0, -7.5588, 0.0], [0.0, 3.4559, 3.7655]], "atoms_A": [["Ni", 7.535, 3.234, 18.902], ["Ni", 5.863, 6.96, 18.844], ["Ni", 5.863, 8.187, 21.187], ["Ni", 7.535, 4.46, 21.245], ["Si", 7.535, 6.31, 17.266], ["Si", 5.863, 4.75, 19.685], ["Si", 5.863, 5.111, 22.823], ["Si", 7.535, 6.67, 20.404]]}}, "notes_on_the_results": {"doubts": ["Few or none of the search's random starts led straight to this form, so a lower one may well exist."]}, "run_times": ["r²SCAN relaxation between two leads, in our DFT code (148 atoms): 13 s on one H200.", "r²SCAN relaxation of a bicrystal and its third vector, in our DFT code, 4 runs (112 to 224 atoms): 32 to 428 s each on 32 vCPUs (AMD EPYC, AMD EPYC 9755, Intel Xeon).", "r²SCAN relaxation between two leads, in our DFT code, 2 runs (148 to 296 atoms): 547 to 579 s each on 32 vCPUs (AMD EPYC 9755, Intel Xeon).", "r²SCAN transmission in our DFT code (424 atoms): 603 s on one H100.", "PBEsol transmission in our DFT code (424 atoms): 490 s on one H100.", "LAK transmission in our DFT code (424 atoms): 798 s on one H100.", "r²SCAN transmission in our DFT code, 2 runs (212 atoms): 3,014 to 5,182 s each on 32 vCPUs (AMD EPYC 9755, Intel Xeon).", "PBEsol transmission in our DFT code, 2 runs (212 atoms): 3,132 to 4,165 s each on 32 vCPUs (AMD EPYC 9755).", "LAK transmission in our DFT code, 2 runs (212 atoms): 4,368 to 7,044 s each on 32 vCPUs (AMD EPYC 9755)."]}